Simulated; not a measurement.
{"formula": "SbN2Te2", "space_group": "C2/m", "property": "Bader charges", "method": {"name": "r²SCAN+rVV10, with Bader's analysis of the density", "program": "our DFT code", "known_error": "In our tests on over 100 crystals, our DFT code's and VASP's mean charges of an element differed by 0.01 e in the median, and by about 0.3 e at most, in perchlorates, where our DFT code's match a calculation with all the electrons."}, "notes": ["A Bader charge is not an oxidation state: in a salt it's usually smaller, and in an alloy it also counts how the atoms share the space.", "Our own script averages the atoms' charges, and gives any maximum of the density on a bond between two like atoms of a non-metal or metalloid to those atoms.", "Electrons between the atoms, as in an electride, count as an atom's unless the density has a maximum there.", "The values leave out spin–orbit coupling."], "caution": "The crystal's structure or ground state is in some doubt; see the notes after the results.", "structure": {"cell": {"a": 7.053, "b": 4.077, "c": 11.292, "beta": 114.27}, "sites": [["Sb", "2a", 0, 0, 0], ["N", "4i", 0.4386, 0.5, 0.5178], ["Te", "4i", 0.4504, 0, 0.1777]], "relaxed_in": "r²SCAN+rVV10", "starting_structure": "a calculated one from the Alexandria database"}, "values": {"mean_charges_e": {"Sb": 0.65, "N": -0.02, "Te": -0.31}, "mean_basin_volumes_Å3": {"Sb": 23.0, "N": 19.2, "Te": 41.7}}, "ground_state": {"method": "r²SCAN+rVV10", "program": "our DFT code", "energy_above_hull_meV_per_atom": 75, "magnetic_order": "none"}, "notes_on_the_results": {"notes": ["The basins leave out 2% of the cell, where the density is under 0.001 electrons per bohr³.", "The remaining notes are on the crystal's structure and ground state.", "The crystal's relaxation moved far from the starting structure."]}, "run_times": {"this_property": ["Our DFT code, r²SCAN+rVV10 single point with Bader charges (5 atoms, 576 k-points): 10 s on 16 vCPUs (AMD EPYC)."]}}